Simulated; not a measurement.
{"formula": "CsRb3K2Bi2", "space_group": "P3m1", "property": "effective masses", "method": {"name": "r²SCAN+rVV10 without spin–orbit coupling or phonons, as the bare bands' conductivity masses, averaged over each edge's carriers at 300 K", "program": "The DFT code and BoltzTraP2 26.3.1"}, "notes": ["A carrier's mass is the harmonic mean over directions.", "The distance to the next band is the least at one k-point, among the states within 0.1 eV of the edge.", "The remaining notes are on the crystal's structure and ground state.", "Without spin–orbit coupling, the gap in r²SCAN+rVV10 of a compound of Pb, Bi or Po can be far wider than the real one, as it is in PbTe and Bi₂Te₃.", "With spin–orbit coupling a gap in r²SCAN+rVV10 is usually too narrow, so it needn't be nearer the real one than the gap without."], "caution": "Some of these results are doubtful; see the notes after them.", "structure": {"cell": {"a": 6.244, "c": 11.581}, "sites": [["Cs", "1a", 0, 0, 0], ["Rb", "1a", 0, 0, 0.3314], ["Rb", "1b", "1/3", "2/3", 0.4973], ["Rb", "1b", "1/3", "2/3", 0.8295], ["K", "1c", "2/3", "1/3", 0.1719], ["K", "1c", "2/3", "1/3", 0.6565], ["Bi", "1a", 0, 0, 0.6601], ["Bi", "1b", "1/3", "2/3", 0.1685]], "relaxed_in": "r²SCAN+rVV10", "starting_structure": "a calculated one from the Open Quantum Materials Database"}, "values": {"electron_mass_mₑ": 0.14, "electron_masses_by_direction_mₑ": {"in the ab plane": 0.15, "along c": 0.12}, "electron_density_of_states_mass_mₑ": 0.13, "effective_density_of_conduction_states_at_300_K_per_cm3": 1.1e+18, "conduction_bottom_at": "Γ", "distance_to_the_next_conduction_band_eV": 1.97, "hole_mass_mₑ": 3.0, "hole_masses_by_direction_mₑ": {"in the ab plane": 2.9, "along c": 3.3}, "hole_density_of_states_mass_mₑ": 7.5, "effective_density_of_valence_states_at_300_K_per_cm3": 5.2e+20, "valence_top_at": "M", "distance_to_the_next_valence_band_eV": 0.0}, "ground_state": {"method": "r²SCAN+rVV10", "program": "dft", "energy_above_hull_meV_per_atom": 19, "magnetic_order": "none"}, "notes_on_the_results": {"notes": ["Spin–orbit coupling, which is left out, takes much of HSE06's gap, so the real masses may be far from these, and even several times lighter.", "With spin–orbit coupling HSE06 leaves little or no gap, so the real crystal may be a semimetal without these band edges.", "The remaining notes are on the crystal's structure and ground state.", "Spin–orbit coupling takes the ground state's density of states at the Fermi level from 0.00 to 0.24 per eV per atom."], "on_the_method": {"known_error": "We have no test on bands as narrow as its holes', whose masses depend strongly on the functional, and whose real carriers often hop as small polarons."}}, "run_times": {"this_property": ["r²SCAN+rVV10 single point with band energies (8 atoms, 75 k-points, bands at 28 k-points): 32 s on 4 vCPUs (Intel Xeon).", "r²SCAN+rVV10 single point with band energies, 5 runs (8 atoms, 75 k-points): from 10 s (bands at 38 k-points) to 31 s (bands at 320 k-points) on 16 vCPUs (Intel Xeon), summing to 1.8 min.", "BoltzTraP2, band interpolation and Boltzmann transport (8 atoms, 6 bands, 397 irreducible k-points): 13 s on 4 vCPUs (AMD EPYC).", "Together these used 31 vCPU-minutes."]}}